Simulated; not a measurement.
{"material": "amorphous SiO₂/largely crystalline HfO₂ with an oxide layer of 75% Ta and 25% Pm", "family": "dipole layers between amorphous silica and largely crystalline hafnia", "design": {"dopant": "Pm", "codopant": "Ta", "share": 75}, "added_cations_1e14_per_cm2": {"Pm": 1.81, "Ta": 5.44}, "method": "Learned potentials made this structure. NEP89 quenched the two films, and PET-MAD relaxed them, and then, with every mass set to 25 u, melted the middle of the stack at 5000 K, held it at 3200 K for 4.5 ps, cooled it to 1400 K in 9 ps and then to 100 K, and relaxed it. r²SCAN in our DFT code at 500 eV (PAW, Γ point, dipole correction) then relaxed it for up to 12 steps, towards 0.12 eV/Å. Atoms tagged 0 stayed where the potentials put them, and those tagged 2 moved as one body. The undoped stacks' and crystalline oxides' values were calculated beforehand in our DFT code, with the same PAW files. A threshold shift is the vacuum step of a blank, which is the same stack with a layer of HfO₂, less this stack's. The learned potential is poor for open 4f shells, so it melted La in place of Pm, and only the DFT relaxation tells the two apart. There Pm is trivalent, with its 4f electrons held in the core, so their levels are left out of the gap.", "check_against_measurements": "This method missed its check: for six elements, differences between mean shifts were 0.32 V off, where 0.25 was allowed and predicting no change gives 0.44. That supports a large change's direction, and not its size. The other quantities are unchecked. No measured shift was compared for Pm.", "limits": "There is no silicon channel, gate metal or fixed charge, and the layer was put at the interface by hand. The potentials have no explicit long-range electrostatics. PET-MAD's energies favour large dipoles more than r²SCAN's do, so it probably exaggerates differences between layers. The slab's free faces can set its gap. The melt's height is fixed by an assumed volume for each oxide, which the added thickness mostly repeats.", "note": "This is one small glass. Its step scatters from glass to glass by 0.6 to 1.2 V, depending on the layer, so only the mean of many is a prediction. A state's shares are as our DFT code divides it among the atoms, and another division would give other shares.", "caution": "Some of these results are doubtful; see the notes after them.", "zero_of_the_shifts": "The blank only adds HfO₂ to HfO₂, which should shift nothing, yet its vacuum step lies 0.26 ± 0.05 V from that of the stack with no layer, for an unknown cause. So the zero of these shifts is unsure by about that much, and those from the blank were mostly more negative than the measured ones. This layer's mean shift is negative from the blank and positive from the stack with no layer, so the calculation doesn't show which way it moves a threshold.", "threshold_shift_of_all_cells_V": {"mean": -0.23, "standard_error": 0.068, "cells": 128, "mean_from_the_stack_with_no_layer": 0.035}, "r2SCAN": {"vacuum_step_hafnia_less_silica_eV": -1.799, "slab_gap_eV": 3.606, "highest_filled_state_shares": {"Si": 0.0, "O": 0.95, "Hf": 0.02, "Ta": 0.01, "Pm": 0.0}, "lowest_empty_state_shares": {"Si": 0.0, "O": 0.38, "Hf": 0.16, "Ta": 0.38, "Pm": 0.08}, "threshold_shift_V": 0.532, "largest_force_left_eV_per_angstrom": 0.044, "dopants": {"Pm": {"effective_coordination_number": 4.46, "oxygen_bond_angstrom": 2.342, "share_of_its_oxygens_on_Si": 0.2, "share_of_its_oxygens_on_Hf": 0.4}, "Ta": {"effective_coordination_number": 4.82, "oxygen_bond_angstrom": 1.93, "share_of_its_oxygens_on_Si": 0.22, "share_of_its_oxygens_on_Hf": 0.52}}, "Si_O_Si_bridges": 42, "oxygens_on_one_Si": 12, "O_O_bonds": 0}, "structure_from_the_learned_potentials": {"cell_angstrom": [10.5, 10.5, 30.0], "elements": "Si O Si O O O O O O Si O O Si O O O Si O O O Si O O O Si O O O O O Si O Si Si Si Si Si Si O O O O O Si Si O O O Si O O Si O Si Si O O Si O Si O O O O Si O O O O O Si O O O O Hf O O O O Hf O O Hf O Hf Hf O O O O O Hf O Hf O Hf O Hf Hf Hf O Hf O Hf O Hf O Hf O O Hf O O Hf O Hf O O O O O O Hf Hf Hf Hf O O O O Hf O O O O O O O O O Hf O O O O O O Ta O O O O O O O O Ta O O Pm Ta Ta O O Ta Ta Pm O O", "tags": "11010110011110111000000011111010111100011100100100101001100110111001000112222112122212121111211211121212221122211211221112111221122222221111221211111111111111111111111111", "positions_angstrom": [[0.727, 5.435, 17.023], [10.123, 4.276, 11.476], [9.562, 9.841, 6.663], [0.67, 6.685, 11.128], [8.583, 8.67, 6.054], [2.379, 0.0, 12.677], [5.42, 1.248, 14.925], [3.155, 3.699, 8.218], [9.185, 4.072, 5.958], [2.564, 3.304, 12.719], [2.653, 0.377, 10.098], [0.081, 9.083, 12.165], [7.364, 7.698, 9.901], [2.905, 9.26, 7.95], [3.748, 8.555, 10.354], [5.67, 3.767, 9.768], [2.562, 9.34, 9.538], [1.441, 1.63, 7.653], [7.373, 2.01, 6.137], [2.531, 6.176, 7.668], [7.741, 3.559, 6.589], [5.068, 5.57, 7.947], [2.299, 7.861, 5.727], [6.284, 1.317, 8.409], [3.302, 0.755, 11.542], [1.155, 2.838, 9.928], [8.937, 7.89, 10.384], [5.247, 4.864, 12.157], [0.272, 0.292, 14.181], [8.574, 0.166, 7.679], [5.41, 5.163, 10.586], [7.752, 3.458, 8.244], [5.027, 9.023, 11.276], [6.728, 2.668, 9.261], [8.084, 1.616, 11.939], [1.084, 9.714, 13.256], [7.122, 0.737, 7.152], [2.515, 6.272, 6.05], [0.587, 4.054, 7.673], [3.484, 2.349, 11.744], [9.623, 1.641, 11.401], [3.886, 5.583, 10.059], [2.121, 0.061, 5.749], [1.067, 1.28, 6.084], [0.58, 5.45, 12.152], [4.037, 5.784, 5.573], [10.129, 0.573, 5.75], [1.051, 8.793, 9.796], [3.575, 5.255, 8.502], [0.416, 9.106, 7.174], [7.304, 2.118, 10.647], [7.108, 8.424, 6.753], [1.857, 6.181, 16.088], [5.492, 5.781, 6.387], [1.964, 9.177, 6.624], [6.438, 8.866, 10.525], [5.104, 8.185, 12.646], [1.657, 3.068, 8.39], [7.347, 8.009, 8.313], [0.242, 2.79, 11.275], [6.627, 6.269, 10.29], [6.373, 9.893, 6.594], [2.114, 4.825, 12.276], [1.155, 2.499, 12.601], [10.499, 8.12, 10.844], [0.985, 2.749, 5.375], [1.237, 5.369, 5.502], [7.592, 0.175, 12.523], [6.233, 7.219, 6.121], [6.572, 4.59, 6.061], [0.334, 4.105, 6.072], [10.358, 5.872, 13.506], [5.488, 4.541, 15.867], [2.399, 8.252, 22.804], [0.636, 3.318, 24.619], [4.148, 7.138, 23.091], [5.894, 5.732, 22.605], [4.078, 1.618, 20.986], [3.483, 9.016, 17.368], [7.652, 0.511, 24.556], [5.898, 0.383, 20.46], [4.144, 3.322, 24.618], [0.643, 0.509, 24.562], [4.142, 1.887, 23.093], [6.644, 4.626, 18.468], [0.648, 7.135, 23.098], [9.346, 5.666, 20.489], [7.64, 3.321, 24.615], [2.474, 1.269, 18.988], [6.062, 7.025, 19.011], [0.638, 6.559, 20.963], [0.828, 1.292, 16.968], [9.391, 4.471, 24.192], [0.62, 1.582, 20.852], [5.991, 5.63, 20.529], [2.387, 0.475, 22.608], [9.403, 0.327, 20.4], [5.902, 7.254, 16.48], [7.757, 3.031, 19.404], [2.39, 4.47, 24.193], [2.298, 0.063, 20.607], [5.892, 3.003, 22.798], [0.411, 8.132, 18.808], [4.141, 5.762, 24.559], [0.638, 1.885, 23.09], [4.154, 8.57, 24.619], [7.642, 8.376, 19.364], [9.697, 4.014, 19.441], [5.893, 4.472, 24.187], [7.648, 8.571, 24.617], [5.899, 8.255, 22.796], [4.318, 8.259, 18.999], [4.139, 9.685, 20.485], [9.391, 5.731, 22.612], [2.472, 5.911, 20.141], [4.016, 2.789, 17.548], [9.401, 9.723, 24.188], [9.402, 8.253, 22.804], [5.875, 2.015, 19.222], [3.872, 6.697, 14.708], [2.356, 7.974, 19.571], [0.653, 8.568, 24.625], [9.157, 6.996, 18.999], [4.706, 5.022, 14.061], [0.672, 2.614, 18.733], [7.644, 1.887, 23.086], [5.901, 9.72, 24.188], [7.652, 6.974, 20.99], [9.742, 5.681, 16.453], [5.896, 0.478, 22.605], [7.639, 5.763, 24.564], [7.648, 7.138, 23.092], [4.145, 0.511, 24.561], [2.389, 2.999, 22.807], [9.397, 0.478, 22.601], [2.384, 5.727, 22.609], [0.579, 9.55, 20.412], [1.022, 6.105, 18.516], [4.226, 6.864, 20.899], [7.644, 9.707, 20.83], [0.642, 5.76, 24.569], [2.4, 9.72, 24.193], [7.608, 4.406, 20.857], [9.39, 3.005, 22.799], [8.307, 0.937, 15.782], [6.019, 9.586, 18.834], [4.78, 0.096, 11.627], [3.84, 6.116, 18.232], [10.136, 1.392, 15.549], [9.245, 1.679, 18.838], [0.992, 3.862, 17.254], [1.562, 8.566, 14.298], [2.153, 3.821, 19.692], [6.449, 6.305, 14.11], [9.224, 9.487, 18.77], [7.761, 2.416, 13.359], [4.032, 9.138, 15.076], [3.858, 2.791, 19.379], [4.482, 4.35, 20.286], [1.026, 8.549, 16.974], [8.688, 5.024, 14.615], [7.056, 0.698, 14.345], [5.468, 5.678, 17.349], [3.356, 3.471, 14.108], [6.845, 9.331, 14.672], [5.523, 7.962, 14.5], [2.484, 7.973, 15.832], [3.641, 0.835, 16.36], [7.715, 1.689, 20.95], [10.019, 3.078, 15.006]]}, "structure_after_r2SCAN": {"cell_angstrom": [10.5, 10.5, 30.0], "elements": "Si O Si O O O O O O Si O O Si O O O Si O O O Si O O O Si O O O O O Si O Si Si Si Si Si Si O O O O O Si Si O O O Si O O Si O Si Si O O Si O Si O O O O Si O O O O O Si O O O O Hf O O O O Hf O O Hf O Hf Hf O O O O O Hf O Hf O Hf O Hf Hf Hf O Hf O Hf O Hf O Hf O O Hf O O Hf O Hf O O O O O O Hf Hf Hf Hf O O O O Hf O O O O O O O O O Hf O O O O O O Ta O O O O O O O O Ta O O Pm Ta Ta O O Ta Ta Pm O O", "tags": "11010110011110111000000011111010111100011100100100101001100110111001000112222112122212121111211211121212221122211211221112111221122222221111221211111111111111111111111111", "positions_angstrom": [[1.026, 5.299, 16.837], [10.148, 4.228, 11.532], [9.562, 9.841, 6.663], [0.672, 6.608, 10.987], [8.583, 8.67, 6.054], [2.393, -0.019, 12.624], [5.537, 1.158, 14.938], [3.155, 3.699, 8.218], [9.185, 4.072, 5.958], [2.676, 3.341, 12.661], [2.717, 0.379, 10.07], [0.14, 8.954, 12.169], [7.391, 7.7, 9.888], [2.905, 9.26, 7.95], [3.772, 8.54, 10.358], [5.663, 3.749, 9.728], [2.596, 9.337, 9.537], [1.441, 1.63, 7.653], [7.373, 2.01, 6.137], [2.531, 6.176, 7.668], [7.741, 3.559, 6.589], [5.068, 5.57, 7.947], [2.299, 7.861, 5.727], [6.284, 1.317, 8.409], [3.352, 0.739, 11.523], [1.184, 2.84, 9.935], [8.962, 7.883, 10.361], [5.356, 4.829, 12.09], [0.306, 0.133, 14.167], [8.574, 0.166, 7.679], [5.45, 5.161, 10.523], [7.752, 3.458, 8.244], [5.07, 8.994, 11.262], [6.744, 2.662, 9.258], [8.142, 1.671, 11.948], [1.163, 9.614, 13.214], [7.122, 0.737, 7.152], [2.515, 6.272, 6.05], [0.587, 4.054, 7.673], [3.568, 2.33, 11.718], [9.694, 1.623, 11.45], [3.912, 5.586, 10.053], [2.121, 0.061, 5.749], [1.067, 1.28, 6.084], [0.64, 5.437, 12.086], [4.037, 5.784, 5.573], [10.129, 0.573, 5.75], [1.082, 8.804, 9.794], [3.575, 5.255, 8.502], [0.416, 9.106, 7.174], [7.383, 2.18, 10.643], [7.108, 8.424, 6.753], [2.08, 6.079, 15.854], [5.492, 5.781, 6.387], [1.964, 9.177, 6.624], [6.476, 8.882, 10.496], [5.232, 8.088, 12.584], [1.657, 3.068, 8.39], [7.347, 8.009, 8.313], [0.316, 2.764, 11.309], [6.662, 6.265, 10.252], [6.373, 9.893, 6.594], [2.167, 4.818, 12.166], [1.271, 2.504, 12.613], [10.53, 8.072, 10.798], [0.985, 2.749, 5.375], [1.237, 5.369, 5.502], [7.636, 0.237, 12.517], [6.233, 7.219, 6.121], [6.572, 4.59, 6.061], [0.334, 4.105, 6.072], [10.481, 5.909, 13.45], [6.079, 4.424, 15.711], [2.877, 8.113, 22.622], [1.114, 3.18, 24.437], [4.626, 6.999, 22.909], [6.371, 5.593, 22.423], [4.524, 1.486, 20.804], [3.884, 8.988, 17.285], [8.13, 0.373, 24.374], [6.365, 0.246, 20.281], [4.622, 3.184, 24.435], [1.12, 0.371, 24.38], [4.619, 1.748, 22.91], [7.079, 4.494, 18.328], [1.126, 6.997, 22.915], [9.815, 5.523, 20.313], [8.117, 3.182, 24.433], [2.951, 1.134, 18.783], [6.526, 6.886, 18.83], [1.103, 6.432, 20.772], [1.304, 1.163, 16.748], [9.868, 4.332, 24.01], [1.095, 1.452, 20.661], [6.454, 5.493, 20.347], [2.864, 0.336, 22.425], [9.875, 0.197, 20.208], [6.336, 7.196, 16.354], [8.227, 2.909, 19.222], [2.868, 4.331, 24.01], [2.77, -0.052, 20.427], [6.369, 2.864, 22.615], [0.869, 7.97, 18.704], [4.618, 5.623, 24.376], [1.116, 1.746, 22.908], [4.632, 8.432, 24.437], [8.105, 8.244, 19.195], [10.17, 3.855, 19.307], [6.371, 4.333, 24.004], [8.125, 8.432, 24.435], [6.376, 8.116, 22.614], [4.769, 8.142, 18.82], [4.596, 9.556, 20.313], [9.869, 5.592, 22.43], [2.959, 5.755, 19.94], [4.441, 2.65, 17.372], [9.879, 9.584, 24.006], [9.879, 8.114, 22.622], [6.328, 1.901, 19.085], [4.257, 6.537, 14.766], [2.826, 7.792, 19.4], [1.13, 8.429, 24.442], [9.598, 6.852, 18.838], [5.05, 4.882, 14.02], [1.139, 2.502, 18.544], [8.121, 1.748, 22.904], [6.378, 9.581, 24.005], [8.11, 6.842, 20.815], [9.999, 5.468, 16.351], [6.373, 0.34, 22.423], [8.117, 5.625, 24.382], [8.125, 6.999, 22.91], [4.622, 0.373, 24.379], [2.867, 2.86, 22.625], [9.874, 0.339, 22.419], [2.862, 5.588, 22.427], [1.062, 9.42, 20.268], [1.429, 5.951, 18.325], [4.708, 6.736, 20.72], [8.116, 9.58, 20.663], [1.12, 5.621, 24.387], [2.877, 9.582, 24.011], [8.072, 4.267, 20.683], [9.868, 2.866, 22.617], [8.477, 0.909, 15.796], [6.485, 9.456, 18.685], [4.812, 0.051, 11.656], [4.281, 5.981, 18.032], [10.339, 1.282, 15.551], [9.711, 1.541, 18.595], [1.359, 3.73, 17.054], [1.775, 8.463, 14.188], [2.609, 3.681, 19.49], [6.785, 6.258, 13.939], [9.7, 9.349, 18.626], [7.837, 2.482, 13.374], [4.263, 9.005, 14.951], [4.34, 2.67, 19.193], [4.897, 4.258, 20.11], [1.433, 8.472, 16.885], [8.919, 4.879, 14.51], [7.193, 0.7, 14.371], [5.937, 5.59, 17.184], [3.52, 3.556, 14.015], [7.059, 9.302, 14.61], [5.835, 7.874, 14.386], [2.776, 7.857, 15.661], [3.772, 0.656, 16.355], [8.209, 1.558, 20.754], [10.202, 2.933, 14.925]]}, "notes_on_the_results": {"known_limit": "Where our DFT code holds a lanthanide's 4f shell in the core, it uses pslibrary's PAW files with an added f projector. That projector was set by agreement with VASP, so a repeat in VASP isn't wholly independent. "}, "run_times": ["melt and quench of 2 cells with the learned potential PET-MAD, 64 runs (170 atoms): 2,063 to 6,745 s each on 4 vCPUs (AMD EPYC, Intel Xeon).", "r²SCAN relaxation in our DFT code, 128 runs (170 atoms): 132 to 729 s each on 16 vCPUs (AMD EPYC, Intel Xeon).", "HSE06 single point in our DFT code, 4 runs (170 atoms): 686 to 1,830 s each on 16 vCPUs (AMD EPYC, Intel Xeon)."]}